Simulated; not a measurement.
{"formula": "AgFe(SeO4)2", "space_group": "C2/m", "property": "infrared spectrum", "method": {"name": "r²SCAN+U (U = 2.5 eV on Fe), from the harmonic vibrations at Γ and the Born charges, with those charges from Berry phases, and with the electronic permittivity in HSE06", "program": "dft", "known_error": "In our tests of r²SCAN on 200 measured infrared and Raman lines of 41 crystals, half of the frequencies were within 1.6% and nine in ten within 7%, soft ones worst, but no intensity was compared with a measurement; none of those tests was on a magnet."}, "notes": ["In our tests HSE06's electronic permittivity was 5% below the measured one in MnO, and 7 to 25% below PBEsol+U's in four oxides.", "By symmetry, the optical modes are 9Ag + 6Bg, seen in Raman spectra alone; and 7Au + 11Bu, seen in infrared spectra alone.", "Only a few kinds of bond are examined in naming a mode's motion, so it may also stretch others.", "The magnetic order has less symmetry than the atoms, and the modes are averaged over its domains, so any splitting that it causes is left out.", "The lines are at their harmonic, transverse frequencies. Stability away from Γ wasn't calculated. Intensities are areas, averaged over directions and for a mole of the formula as it's written. A relative one has the largest as 100, and is null where symmetry forbids the line. Brackets give the direction of the field that is absorbed. Only the main shares of the kinetic energy are given.", "The remaining notes are on the crystal's structure and ground state.", "In our tests on oxides, the gap in r²SCAN with a U missed measured ones by 0.5 eV on average, and was about as often too wide as too narrow.", "r²SCAN+U can choose the wrong magnetic order, or give one to a crystal that really has none."], "values": {"infrared_active_lines": 18, "strongest_line_cm-1": 757, "its_intensity_km_per_mol": 2169, "total_intensity_km_per_mol": 7917, "highest_polar_longitudinal_frequency_cm-1": 959, "lines": [{"frequency_cm-1": 45, "symmetry": "Au (∥ b)", "relative_intensity": 1, "raman_active": false, "kinetic_energy": "Ag 72%, O 15%"}, {"frequency_cm-1": 79, "symmetry": "Bu (⊥ b)", "relative_intensity": 0, "raman_active": false, "kinetic_energy": "Ag 72%"}, {"frequency_cm-1": 84, "symmetry": "Bg", "relative_intensity": null, "raman_active": true, "kinetic_energy": "O 96%", "motion": "turns SeO₄ groups"}, {"frequency_cm-1": 102, "symmetry": "Bu (⊥ b)", "relative_intensity": 2, "raman_active": false, "kinetic_energy": "Ag 64%, O 20%"}, {"frequency_cm-1": 106, "symmetry": "Au (∥ b)", "relative_intensity": 0, "raman_active": false, "kinetic_energy": "O 88%", "motion": "turns SeO₄ groups"}, {"frequency_cm-1": 109, "symmetry": "Ag", "relative_intensity": null, "raman_active": true, "kinetic_energy": "O 51%, Se 49%", "motion": "shifts SeO₄ groups"}, {"frequency_cm-1": 143, "symmetry": "Ag", "relative_intensity": null, "raman_active": true, "kinetic_energy": "Se 53%, O 47%", "motion": "shifts SeO₄ groups"}, {"frequency_cm-1": 145, "symmetry": "Bg", "relative_intensity": null, "raman_active": true, "kinetic_energy": "O 50%, Se 50%", "motion": "shifts SeO₄ groups"}, {"frequency_cm-1": 177, "symmetry": "Au (∥ b)", "relative_intensity": 7, "raman_active": false, "kinetic_energy": "O 88%", "motion": "turns SeO₄ groups"}, {"frequency_cm-1": 189, "symmetry": "Bu (⊥ b)", "relative_intensity": 0, "raman_active": false, "kinetic_energy": "O 61%, Fe 22%", "motion": "turns SeO₄ groups"}, {"frequency_cm-1": 219, "symmetry": "Bu (⊥ b)", "relative_intensity": 21, "raman_active": false, "kinetic_energy": "Fe 68%, O 23%"}, {"frequency_cm-1": 223, "symmetry": "Au (∥ b)", "relative_intensity": 33, "raman_active": false, "kinetic_energy": "O 51%, Fe 49%"}, {"frequency_cm-1": 232, "symmetry": "Bg", "relative_intensity": null, "raman_active": true, "kinetic_energy": "O 99%", "motion": "turns SeO₄ groups"}, {"frequency_cm-1": 279, "symmetry": "Ag", "relative_intensity": null, "raman_active": true, "kinetic_energy": "O 77%, Se 23%", "motion": "turns SeO₄ groups"}, {"frequency_cm-1": 322, "symmetry": "Bu (⊥ b)", "relative_intensity": 0, "raman_active": false, "kinetic_energy": "O 87%", "motion": "bends SeO₄ groups"}, {"frequency_cm-1": 329, "symmetry": "Bu (⊥ b)", "relative_intensity": 11, "raman_active": false, "kinetic_energy": "O 41%, Fe 41%, Se 18%"}, {"frequency_cm-1": 330, "symmetry": "Ag", "relative_intensity": null, "raman_active": true, "kinetic_energy": "O 98%", "motion": "bends SeO₄ groups"}, {"frequency_cm-1": 349, "symmetry": "Au (∥ b)", "relative_intensity": 8, "raman_active": false, "kinetic_energy": "O 73%, Se 22%", "motion": "bends SeO₄ groups"}, {"frequency_cm-1": 365, "symmetry": "Bg", "relative_intensity": null, "raman_active": true, "kinetic_energy": "O 86%", "motion": "bends SeO₄ groups"}, {"frequency_cm-1": 381, "symmetry": "Bg", "relative_intensity": null, "raman_active": true, "kinetic_energy": "O 87%", "motion": "bends SeO₄ groups"}, {"frequency_cm-1": 389, "symmetry": "Bu (⊥ b)", "relative_intensity": 25, "raman_active": false, "kinetic_energy": "O 70%, Fe 16%", "motion": "bends SeO₄ groups"}, {"frequency_cm-1": 393, "symmetry": "Ag", "relative_intensity": null, "raman_active": true, "kinetic_energy": "O 79%, Se 21%", "motion": "bends SeO₄ groups"}, {"frequency_cm-1": 404, "symmetry": "Au (∥ b)", "relative_intensity": 0, "raman_active": false, "kinetic_energy": "O 77%", "motion": "bends SeO₄ groups"}, {"frequency_cm-1": 473, "symmetry": "Bu (⊥ b)", "relative_intensity": 20, "raman_active": false, "kinetic_energy": "O 70%, Se 19%", "motion": "bends SeO₄ groups"}, {"frequency_cm-1": 481, "symmetry": "Ag", "relative_intensity": null, "raman_active": true, "kinetic_energy": "O 88%", "motion": "bends SeO₄ groups"}, {"frequency_cm-1": 757, "symmetry": "Au (∥ b)", "relative_intensity": 100, "raman_active": false, "kinetic_energy": "O 80%, Se 20%", "motion": "stretches Se–O antisymmetrically"}, {"frequency_cm-1": 759, "symmetry": "Bg", "relative_intensity": null, "raman_active": true, "kinetic_energy": "O 82%, Se 18%", "motion": "stretches Se–O antisymmetrically"}, {"frequency_cm-1": 791, "symmetry": "Bu (⊥ b)", "relative_intensity": 66, "raman_active": false, "kinetic_energy": "O 86%", "motion": "stretches Se–O antisymmetrically"}, {"frequency_cm-1": 792, "symmetry": "Ag", "relative_intensity": null, "raman_active": true, "kinetic_energy": "O 84%, Se 16%", "motion": "stretches Se–O antisymmetrically"}, {"frequency_cm-1": 845, "symmetry": "Bu (⊥ b)", "relative_intensity": 42, "raman_active": false, "kinetic_energy": "O 93%", "motion": "stretches Se–O"}, {"frequency_cm-1": 865, "symmetry": "Ag", "relative_intensity": null, "raman_active": true, "kinetic_energy": "O 98%", "motion": "stretches Se–O"}, {"frequency_cm-1": 920, "symmetry": "Bu (⊥ b)", "relative_intensity": 27, "raman_active": false, "kinetic_energy": "O 82%, Se 18%", "motion": "stretches Se–O antisymmetrically"}, {"frequency_cm-1": 948, "symmetry": "Ag", "relative_intensity": null, "raman_active": true, "kinetic_energy": "O 78%, Se 22%", "motion": "stretches Se–O antisymmetrically"}]}, "structure": {"cell": {"a": 8.275, "b": 5.476, "c": 7.268, "beta": 88.72}, "sites": [["Ag", "2a", 0, 0, 0], ["Fe", "2c", 0, 0, 0.5], ["Se", "4i", 0.3614, 0, 0.2785], ["O", "4i", 0.2358, 0, 0.4581], ["O", "4i", 0.28, 0, 0.0791], ["O", "8j", 0.0206, 0.2546, 0.7022]], "relaxed_in": "r²SCAN+U (U = 2.5 eV on Fe)", "starting_structure": "a calculated one, made by putting other elements into a structure from the Materials Project or the Crystallography Open Database and relaxing it with the learned potential PET-OMat"}, "ground_state": {"method": "r²SCAN+U", "program": "dft", "energy_above_hull_meV_per_atom": 0, "magnetic_order": "antiferromagnetic"}, "notes_on_the_results": {"notes": ["The Born charges, as means over directions and each element's atoms, are 1.43 for Ag, 4.15 for Fe, 4.00 for Se and −1.70 for O. A line's dipole needn't follow from the mean Born charges, since their principal values run from −3.46 to −0.96 for O."]}, "run_times": {"this_property": ["r²SCAN+U finite-difference Γ-point phonons with their ground state (24 atoms, 84 k-points, spin-polarised): 14 min on 16 vCPUs (AMD EPYC).", "r²SCAN+U single point with Berry-phase polarisation, 37 runs (24 atoms, 160 k-points, spin-polarised): 21 to 79 s each on 16 vCPUs (AMD EPYC), summing to 37 min.", "HSE06 single point (24 atoms, 30 k-points, spin-polarised): 57 s on 16 vCPUs (AMD EPYC).", "HSE06 DFPT permittivity and Born charges with their ground state (24 atoms, 30 k-points, further k-points of its own for the field's response, spin-polarised): 8.0 min on 32 vCPUs (AMD EPYC).", "Together these used 18 vCPU-hours."]}}